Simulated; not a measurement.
{"series": "On bare bixbyite Y₂O₃(111), one Y atom takes one OCH₃ after another", "what_changes": "their number", "about": "These values are gathered from the members' own records, and the series may have further members that aren't given here. A pair of members is compared in the methods that have both. The methods disagree on it if two put it in opposite orders, each by more than any stated margin, and it's otherwise too close to tell if one is within that margin. Signs are counted likewise. A percentage is null where the mean size is within the margin. Agreement between methods doesn't show that they're right.", "quantities": [{"quantity": "the energy to take up the last ligand from its acid, in eV", "methods_and_checks": ["A model of a step in thermal atomic layer etching. Materials and reagents are varied systematically, so this pair needn't be a known or workable etch. Each value is the energy of its equation's right side less the left, so a large positive one is a very unfavourable step. What isn't in square brackets is a gas. Each gas is the one written molecule, though some would condense or form dimers, as those of Al and Ga do strongly. Plane-wave PAW DFT, with no zero-point terms. Learned potentials proposed the structures, r²SCAN+rVV10 converged them, and any other method is a single point on those. RPBE has no dispersion term, so can put a state that dispersion binds, as it does a large adsorbed molecule, far too high. This sort missed our check against whether acetylacetone etches oxide powders continuously, a little or not at all, which tests only an order. Over 9 cases, the energy of an atom's whole removal from one flat face in r²SCAN+rVV10 put 7 of 20 like pairs (35%) in the measured order, where the mark was 75% and chance gives 50%. So these energies alone don't tell which oxides an acid etches. No other acid was tested. Split afterwards, 4 of 6 pairs of one valence were right, but only 3 of the other 14. The likely reason is that these energies lack the entropy of the gas that is used up, and so favour a metal that takes more ligands. With two or more ligands on the atom, one search alone can miss a far lower form. "], "members": [{"member": "1", "note": "[surface] + CH₃OH → [Y with 1 OCH₃, 1 H]. With 1 OCH₃, 1 of the surface's own O has changed site. That state's energy includes this, on which the methods can differ much.", "r²SCAN+rVV10": -2.29, "HSE06-D3(BJ)": -2.21, "rev-vdW-DF2": -2.11, "RPBE": -1.56, "ωB97M-V": -2.39}, {"member": "2", "note": "[Y with 1 OCH₃, 1 H] + CH₃OH → [Y with 2 OCH₃, 2 H]. With 1 OCH₃, 1 of the surface's own O has changed site. That state's energy includes this, on which the methods can differ much. With 2 OCH₃, 2 of the surface's own O have changed site. That state's energy includes this, on which the methods can differ much.", "r²SCAN+rVV10": -1.77, "HSE06-D3(BJ)": -1.69, "rev-vdW-DF2": -1.6, "RPBE": -1.03, "ωB97M-V": -1.79}, {"member": "3", "note": "[Y with 2 OCH₃, 2 H] + CH₃OH → [Y with 3 OCH₃, 3 H]. With 2 OCH₃, 2 of the surface's own O have changed site. That state's energy includes this, on which the methods can differ much. With 3 OCH₃, 3 of the surface's own O have changed site. That state's energy includes this, on which the methods can differ much.", "r²SCAN+rVV10": -1.99, "HSE06-D3(BJ)": -1.97, "rev-vdW-DF2": -1.7, "RPBE": -0.81, "ωB97M-V": -2.04}], "agreement": {"margin": 0.03, "all methods but RPBE": {"on_each_member's_sign": {"agree": 3, "disagree": 0}, "on_each_pair's_order": {"agree": 3, "disagree": 0}}, "all methods": {"on_each_member's_sign": {"agree": 3, "disagree": 0}, "on_each_pair's_order": {"agree": 2, "disagree": 1}}, "HSE06-D3(BJ) against r²SCAN+rVV10": {"on_each_member's_sign": {"agree": 3, "disagree": 0}, "on_each_pair's_order": {"agree": 3, "disagree": 0}, "mean_difference": 0.06, "mean_absolute_difference_as_percent_of_the_mean_size": 3.0, "mean_absolute_difference_in_changes_between_members_as_percent_of_their_mean_size": 11.5}, "rev-vdW-DF2 against r²SCAN+rVV10": {"on_each_member's_sign": {"agree": 3, "disagree": 0}, "on_each_pair's_order": {"agree": 3, "disagree": 0}, "mean_difference": 0.213, "mean_absolute_difference_as_percent_of_the_mean_size": 10.6, "mean_absolute_difference_in_changes_between_members_as_percent_of_their_mean_size": 23.1}, "ωB97M-V against r²SCAN+rVV10": {"on_each_member's_sign": {"agree": 3, "disagree": 0}, "on_each_pair's_order": {"agree": 3, "disagree": 0}, "mean_difference": -0.0567, "mean_absolute_difference_as_percent_of_the_mean_size": 2.8, "mean_absolute_difference_in_changes_between_members_as_percent_of_their_mean_size": 15.4}, "RPBE against r²SCAN+rVV10": {"on_each_member's_sign": {"agree": 3, "disagree": 0}, "on_each_pair's_order": {"agree": 2, "disagree": 1}, "mean_difference": 0.883, "mean_absolute_difference_as_percent_of_the_mean_size": 43.8, "mean_absolute_difference_in_changes_between_members_as_percent_of_their_mean_size": 86.5}}}]}